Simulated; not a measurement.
{"formula": "Rb2PdF6", "space_group": "P6_3mc", "property": "electric field gradients and quadrupole couplings", "method": {"name": "r²SCAN", "program": "dft", "known_error": "In our tests on 74 crystals, 83 quadrupole couplings of various elements lay typically 10% from the measured ones, and within 25% four times in five, though small ones can be far off."}, "notes": ["The gradients are for atoms at rest. Vzz is the tensor's principal value of largest size. A coupling is the size of eQVzz/h, for the isotope's tabulated quadrupole moment Q (Stone, IAEA, INDC(NDS)-0833, 2021). A site's number counts its element's sites in the structure's order.", "The remaining notes are on the crystal's structure and ground state.", "In our tests on compounds of Rh, Ir, Pd, Pt or Au with oxygen or a halogen, the gap in r²SCAN was typically 30 to 50% narrower than HSE06's, which may itself be too wide."], "values": {"sites": {"Rb1": {"Vzz_1e21_V_per_m2": 1.22, "asymmetry": 0.0, "Vzz_axis": "along c", "isotope": "87Rb", "quadrupole_coupling_size_MHz": 3.94, "highest_NQR_line_MHz": 1.97}, "Rb2": {"Vzz_1e21_V_per_m2": -0.24, "asymmetry": 0.0, "Vzz_axis": "along c", "isotope": "87Rb", "quadrupole_coupling_size_MHz": 0.788, "highest_NQR_line_MHz": 0.394}, "Pd": {"Vzz_1e21_V_per_m2": null}, "F1": {"Vzz_1e21_V_per_m2": 21.4, "asymmetry": 0.05}, "F2": {"Vzz_1e21_V_per_m2": 21.3, "asymmetry": 0.0}}}, "structure": {"cell": {"a": 5.972, "c": 9.681}, "sites": [["Rb", "2a", 0, 0, 0], ["Rb", "2b", "1/3", "2/3", 0.2291], ["Pd", "2b", "1/3", "2/3", 0.8476], ["F", "6c", 0.178, 0.822, 0.7385], ["F", "6c", 0.484, 0.516, 0.9626]], "relaxed_in": "r²SCAN", "starting_structure": "a calculated one from the Materials Cloud three-dimensional crystals database, as copied in the data set Massive Atomic Diversity"}, "ground_state": {"method": "r²SCAN", "program": "dft", "energy_above_hull_meV_per_atom": 0, "magnetic_order": "none"}, "notes_on_the_results": {"notes": ["In 10²¹ V/m², Vzz comes out as −0.64 (asymmetry 0.00) at Pd. That isn't given as a value, since it's what is left of large parts that cancel, on which our codes have disagreed."]}, "run_times": {"this_property": ["r²SCAN single point with electric field gradients (18 atoms, 196 k-points): 19 s on 4 vCPUs (AMD EPYC)."]}}